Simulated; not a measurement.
{"material": "amorphous Si₅₃B₄₇ at 2.150 g/cm³", "family": "covalent amorphous films", "design": {"base": "B", "second": "Si", "second_percent": 53, "third": null, "third_percent": 0, "fourth": null, "fourth_percent": 0, "packing": 91}, "nominal_atomic_percent": {"B": 47.0, "Si": 53.0}, "method": "One cell of this glass, which learned potentials quenched from the melt and DFT then relaxed. One cell's values scatter about the glass's. Springs hindered gas molecules from forming while it was hot, and where there is Si they also hinder any O from bonding to C or H. The density is an input. So fast a quench leaves far more dangling bonds than a real film has, and the composition may really crystallise or unmix. VASP then calculated the cells in r²SCAN+rVV10 at one k-point, without spin. A cell counts as relaxed if no force is over 0.15 eV/Å. A learned potential proposes how the ions follow a strain or a field, and directions in which it slides are pinned. That can leave one cell's modulus a fifth too high. The moduli are Voigt's averages, an upper bound. Neighbours are counted within 0.4 Å of the sum of their covalent radii but not across four-membered rings, and their means are over the atoms other than hydrogen. The mean bond length averages each kind of bond's median, and leaves out bonds to hydrogen. The formation energy is from the elements' crystals and molecules, whose runs had their own cutoff and k-meshes, with no correction. The electrons' responses are plain r²SCAN's. The spectrum is of independent electrons on a finer mesh, with the empty bands raised by HSE06's shift. The index is at 633 nm, from ε∞ in a finite field, with that spectrum's dispersion. A defect's absorption can pull a cell's index below √ε∞.", "check_against_measurements": {"summary": "Against measurements on deposited films, at their measured densities, this method's mean error, and its root-mean-square error in a change, were: Young's modulus 15% high and 31% (9 cases, and 4 with no value); index 31% high and 76% (10 cases, and 7 with no value); dielectric constant κ 4% low and 23% (13 cases, and 1 with no value). Over amorphous materials of all sorts, they were 1% high and 2% for 50 bond lengths, and 1% high and 13% for 53 coordination numbers. The index did no better than predicting no change. No formation energy or thermal conductivity was compared.", "properties": {"Young's modulus": {"bar": "missed, with an error in a change of 31%, against a bar of 22% and 143% for predicting no change", "least_change_taken_as_resolved": "37%"}, "dielectric constant κ": {"bar": "missed, with an error in a change of 23%, against a bar of 15% and 40% for predicting no change", "least_change_taken_as_resolved": "27%"}, "mean bond length": {"bar": "missed, with an error in a change of 2.7% among films, against a bar of 2% and 22% for predicting no change", "least_change_taken_as_resolved": "4%"}, "mean coordination number": {"bar": "missed, with an error in a change of 13% (15% among films), against a bar of 10% and 69% for predicting no change", "least_change_taken_as_resolved": "17%"}}, "failed": {"refractive index": "an error in a change of 76%, against a bar of 3.5% and 18% for predicting no change"}}, "atoms_in_the_cell": {"B": 48, "Si": 54}, "density_g_per_cm3": 2.15, "youngs_modulus_gpa": 126.979, "mean_coordination": 4.706, "mean_bond_length_angstrom": 2.055, "formation_energy_ev_per_atom": 0.351, "pressure_gpa": -4.49, "bulk_modulus_gpa": 77.776, "shear_modulus_gpa": 51.706, "hse06_gap_between_levels_at_gamma_ev": 0.29, "failures": ["It gave no response to a field. Its gap in r²SCAN is under 0.25 eV, which is too narrow for a finite field."], "structure_from_the_learned_potential": {"cubic_cell_side_angstrom": 11.628, "positions_angstrom": {"B": [[0.56, 10.678, 8.621], [3.686, 7.435, 8.733], [10.863, 7.104, 10.604], [5.821, 2.921, 11.085], [7.69, 0.344, 8.018], [4.727, 2.13, 0.598], [3.429, 6.82, 10.372], [9.555, 5.602, 1.173], [5.683, 1.239, 10.882], [8.825, 2.686, 10.268], [4.901, 10.746, 8.994], [5.047, 0.347, 3.573], [9.91, 7.326, 1.729], [8.03, 7.472, 11.244], [10.71, 8.166, 0.461], [9.536, 5.032, 7.417], [8.23, 6.841, 1.275], [10.633, 3.852, 8.071], [10.202, 5.498, 11.085], [9.198, 6.719, 10.173], [10.599, 10.137, 8.0], [0.341, 8.95, 7.929], [5.597, 2.327, 9.352], [11.461, 6.857, 2.444], [11.25, 5.452, 7.625], [0.876, 7.424, 1.251], [2.292, 6.436, 9.12], [1.674, 0.042, 7.668], [6.619, 10.542, 8.298], [8.42, 5.74, 11.435], [7.656, 8.475, 5.317], [10.331, 10.791, 6.362], [11.071, 6.457, 0.673], [10.946, 2.549, 6.883], [1.765, 9.926, 7.603], [0.344, 4.01, 7.086], [11.429, 10.022, 5.295], [7.739, 10.936, 9.559], [8.76, 8.528, 0.779], [11.361, 8.525, 2.034], [6.222, 10.149, 10.033], [6.848, 11.442, 11.068], [4.982, 7.036, 9.77], [4.507, 0.817, 9.457], [9.556, 8.347, 10.802], [0.905, 9.053, 6.215], [10.78, 9.123, 6.638], [4.979, 11.268, 10.686]], "Si": [[4.484, 9.593, 6.014], [3.594, 9.392, 8.16], [4.073, 8.958, 2.262], [9.047, 0.826, 9.791], [11.341, 11.503, 10.26], [5.639, 0.69, 7.686], [6.187, 6.906, 8.102], [2.867, 4.596, 9.88], [8.579, 0.115, 6.185], [1.29, 0.11, 3.607], [0.361, 1.981, 2.468], [3.559, 0.442, 0.376], [9.623, 2.128, 3.136], [4.494, 0.248, 5.514], [4.153, 4.438, 6.17], [4.07, 3.258, 8.276], [11.364, 0.578, 7.336], [8.098, 3.868, 6.688], [1.892, 7.422, 5.416], [6.269, 5.369, 6.256], [6.541, 9.004, 6.949], [10.53, 3.725, 10.072], [1.146, 1.209, 0.205], [2.927, 6.258, 7.156], [2.159, 0.684, 5.821], [4.797, 2.012, 2.592], [0.482, 5.916, 4.086], [4.444, 5.534, 1.881], [1.184, 2.897, 10.224], [6.406, 7.027, 4.574], [8.615, 6.593, 8.268], [1.407, 3.771, 3.681], [3.375, 11.189, 2.601], [11.169, 10.135, 3.297], [9.485, 9.922, 9.618], [10.456, 5.877, 5.751], [7.79, 10.475, 1.09], [3.77, 3.963, 3.662], [1.199, 2.844, 5.823], [2.612, 1.453, 8.805], [6.073, 10.375, 2.741], [6.367, 8.17, 10.436], [0.379, 7.045, 8.876], [4.25, 4.036, 0.082], [4.073, 7.963, 4.397], [7.491, 2.46, 8.581], [6.843, 5.927, 2.493], [9.187, 11.391, 2.77], [7.64, 3.773, 11.462], [9.373, 2.248, 5.527], [2.964, 7.304, 0.779], [7.754, 10.29, 4.471], [8.51, 4.058, 2.05], [9.284, 7.833, 6.258]]}}, "structure_relaxed_by_dft": {"cubic_cell_side_angstrom": 11.628, "positions_angstrom": {"B": [[0.563, 10.709, 8.603], [3.69, 7.398, 8.775], [10.892, 7.074, 10.613], [5.788, 2.96, 11.075], [7.705, 0.354, 7.996], [4.75, 2.173, 0.564], [3.415, 6.832, 10.415], [9.552, 5.575, 1.21], [5.585, 1.267, 10.84], [8.744, 2.719, 10.239], [4.924, 10.707, 8.984], [5.076, 0.404, 3.53], [9.914, 7.309, 1.754], [8.048, 7.471, 11.286], [10.713, 8.148, 0.469], [9.507, 5.026, 7.543], [8.234, 6.85, 1.318], [10.654, 3.821, 8.022], [10.188, 5.48, 11.101], [9.204, 6.71, 10.208], [10.599, 10.124, 8.011], [0.353, 8.927, 7.945], [5.562, 2.347, 9.32], [11.461, 6.85, 2.479], [11.245, 5.452, 7.646], [0.831, 7.474, 1.221], [2.289, 6.412, 9.141], [1.704, 0.018, 7.615], [6.65, 10.512, 8.295], [8.418, 5.744, 11.467], [7.683, 8.424, 5.322], [10.318, 10.726, 6.36], [11.051, 6.442, 0.698], [11.003, 2.538, 6.811], [1.78, 9.914, 7.598], [0.35, 4.061, 6.987], [11.441, 9.978, 5.317], [7.755, 10.962, 9.583], [8.818, 8.546, 0.814], [11.33, 8.522, 2.091], [6.245, 10.13, 10.038], [6.834, 11.421, 11.076], [4.998, 7.036, 9.827], [4.485, 0.784, 9.433], [9.568, 8.339, 10.804], [0.877, 9.01, 6.215], [10.773, 9.067, 6.669], [5.0, 11.252, 10.686]], "Si": [[4.517, 9.607, 5.971], [3.612, 9.369, 8.126], [4.061, 9.003, 2.289], [9.071, 0.861, 9.738], [11.32, 11.491, 10.252], [5.663, 0.672, 7.687], [6.198, 6.923, 8.122], [2.725, 4.556, 9.887], [8.623, 0.12, 6.174], [1.307, 0.132, 3.6], [0.371, 2.001, 2.468], [3.556, 0.429, 0.322], [9.639, 2.115, 3.126], [4.538, 0.292, 5.502], [4.165, 4.427, 6.176], [3.989, 3.271, 8.28], [11.431, 0.557, 7.202], [8.135, 3.865, 6.682], [1.857, 7.392, 5.435], [6.282, 5.359, 6.288], [6.551, 8.989, 6.941], [10.453, 3.705, 10.075], [1.078, 1.234, 0.203], [2.851, 6.166, 7.153], [2.189, 0.698, 5.791], [4.737, 2.08, 2.577], [0.479, 5.89, 4.085], [4.478, 5.594, 1.87], [1.088, 2.856, 10.139], [6.388, 7.013, 4.61], [8.594, 6.582, 8.335], [1.42, 3.791, 3.637], [3.369, 11.244, 2.567], [11.194, 10.145, 3.329], [9.53, 9.95, 9.672], [10.492, 5.837, 5.786], [7.818, 10.493, 1.096], [3.769, 4.031, 3.652], [1.323, 2.896, 5.793], [2.589, 1.429, 8.794], [6.097, 10.385, 2.768], [6.408, 8.178, 10.457], [0.365, 7.055, 8.859], [4.308, 4.241, 11.584], [4.044, 7.955, 4.41], [7.457, 2.462, 8.565], [6.849, 5.943, 2.537], [9.21, 11.399, 2.761], [7.604, 3.812, 11.485], [9.392, 2.251, 5.499], [2.945, 7.369, 0.792], [7.779, 10.198, 4.425], [8.493, 4.022, 2.082], [9.248, 7.795, 6.385]]}}, "run_times": ["melt and quenches on learned NEPs in LAMMPS, and an anneal on PET-MAD-S 1.6, 6 runs (98 to 102 atoms): 4,893 to 5,817 s each on 4 vCPUs (AMD EPYC).", "r²SCAN+rVV10 relaxation in VASP, 6 runs (98 to 102 atoms): 271 to 892 s each on 16 vCPUs (AMD EPYC, Intel Xeon).", "r²SCAN response to a field in VASP (98 atoms): 571 s on 16 vCPUs (Intel Xeon).", "r²SCAN+rVV10 force constants in VASP (98 atoms): 341 s on 16 vCPUs (Intel Xeon).", "r²SCAN+rVV10 elastic constants in VASP, 6 runs (98 to 102 atoms): 640 to 1,006 s each on 16 vCPUs (AMD EPYC, Intel Xeon).", "HSE06 levels in VASP, 4 runs (98 to 102 atoms): 50 to 81 s each on 16 vCPUs (AMD EPYC, Intel Xeon).", "r²SCAN optical spectrum in VASP, 4 runs (98 to 102 atoms): 179 to 299 s each on 16 vCPUs (AMD EPYC, Intel Xeon).", "r²SCAN response to a field in VASP, with no result, 3 runs: 26 to 53 s each on 16 vCPUs (AMD EPYC, Intel Xeon)."]}